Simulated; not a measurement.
{"formula": "La3IrPd", "space_group": "C2/m", "property": "Mössbauer parameters", "of": {"nucleus": "193Ir"}, "method": {"name": "r²SCAN", "program": "dft", "known_error": "These runs use's own PAW data, which differ from the ground state's."}, "notes": ["Spin–orbit coupling is left out, which can move the gradients at and beside Ir. In our tests it moved some heavy elements' by next to nothing, and Bi's in Bi₂Se₃ by over half."], "values": {"sites": {"Ir": {"isomer_shift_mm_per_s": 3.53, "quadrupole_splitting_mm_per_s": -1.89, "Vzz_1e21_V_per_m2": -11.3, "asymmetry": 0.74, "Vzz_axis": "towards a neighbouring Pd"}}}, "structure": {"cell": {"a": 15.029, "b": 4.341, "c": 9.923, "beta": 106.37}, "sites": [["La", "4i", 0.0312, 0, 0.3034], ["La", "4i", 0.3124, 0, 0.3673], ["La", "4i", 0.3563, 0, 1.0004], ["Ir", "4i", 0.1635, 0, 0.8139], ["Pd", "4i", 0.3326, 0, 0.6865]], "relaxed_in": "r²SCAN", "starting_structure": "a calculated one from the Alexandria database"}, "ground_state": {"method": "r²SCAN", "program": "dft", "energy_above_hull_meV_per_atom": 50, "magnetic_order": "none"}, "notes_on_the_results": {"notes": ["The parameters are for atoms at rest. Velocities are for the γ ray of 73 keV. The splitting has the sign of eQVzz, for the ground level's tabulated quadrupole moment Q of +751 mb (Stone, IAEA, INDC(NDS)-0833, 2021).", "By Löwdin's projections in the DFT code, Ir's d orbitals hold 8.11 electrons, and dxy + dx²−y² − (dxz + dyz)/2 − dz² is 0.00, with z along the axis of Vzz. These counts move charge from anions to cations, so they compare only between sites with like neighbours, and to about 0.03 electron. A positive imbalance makes Vzz more positive, but uneven p orbitals, which aren't counted, often outweigh it.", "The isomer shift is against Ir metal, from the density at the nucleus by a straight line that is fitted to the measured shifts of 7 sites. So few sites make the known error itself unsure, and five of them are complex ions, which we calculated in salts of our own choice."]}, "run_times": {"this_property": ["r²SCAN single point with electric field gradients (10 atoms, 1,536 k-points): 4.8 min on 16 vCPUs (Intel Xeon).", "r²SCAN single point with electric field gradients on a coarser k-mesh as a check (10 atoms, 750 k-points): 8.5 min on 4 vCPUs (Intel Xeon).", "r²SCAN single point (10 atoms, 288 k-points): 27 s on 16 vCPUs (AMD EPYC).", "Together these used 2.0 vCPU-hours."]}}